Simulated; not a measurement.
{"film": "amorphous In–Ga oxide (In:Ga = 2:1)", "defect": "one H in an oxygen vacancy", "method": "Plane-wave PAW DFT in VASP 6.6.1, with the potentials In_d, Ga_d_GW, Zn, O and H, at 450 eV, in a periodic amorphous cell of about 72 metal atoms, made self-consistent at the one k-point (¼, ¼, ¼). Each run begins with a rough one in PBEsol, which in a charged cell gives a BRMIX warning, as it starts from neutral atoms. Every run is a single point at a structure that r²SCAN relaxed in our DFT code, in a cell that a learned potential had quenched. A defect's structure is a minimum from a search about one site. It needn't be the lowest there, nor its charge the stable one. The cell has one defect for about 100 O, and a uniform background cancels any charge. Its O are matched to the perfect film's by the least movement, which also names any vacant site, and a distance from the defect is from the nearest of that site and its H. r²SCAN and LAK are meta-GGAs, and HSE06 is a screened hybrid. A shift is a core electron's binding energy, as XPS sees it, less its element's mean in the perfect cell. An initial-state shift has no hole, and is that of the depth of r²SCAN's 1s level, for the metals too. A shift with the hole comes from the cost in total energy of taking an electron from one atom's O 1s, In 3d, Ga 2p or Zn 2p shell and out of the cell, while the valence electrons relax, without spin, and the atoms and the other core electrons are held. That cost less the 1s level's depth is set against its mean over eight O, or two atoms of that metal, drawn at random from the perfect cell, and the difference is added to the initial-state shift. A defect's cell is aligned with the perfect one on the levels of the half of the atoms that lie furthest from the defect. The atoms described are any hydroxyl's O, the nearest metal to any H on metal and, where electrons are trapped, the nearby metal or pair of metals whose spheres gain most s electrons in r²SCAN. Beside an H, those must also match the metals that hold the electrons in our DFT code. If that leaves no O or no metal, the most changed one is added, which is that within 4 Å whose 1s level the defect moves most, up or down. In, Ga and Zn count as bonded to O within 2.65, 2.35 and 2.5 Å, and to H within 2.45, 2.2 and 2.25, and H to O within 1.3.", "film's_making": "The film is modelled by 8 cubic, periodic and stoichiometric cells of 180 atoms, with no surface and no hydrogen of their own. A learned potential cooled each from a melt, at 10 K/ps from 1,900 to 700 K, at no pressure. r²SCAN relaxed the cells to zero pressure, though a cube keeps a shear stress of about 1 GPa, and aged them: it put a vacancy (neutral, and +2) or a proton at each O, or a hydride beside each metal atom, relaxed, undid that and relaxed again, and kept any form that was over 0.04 eV lower with no O–O or metal–metal bond. A wider search can still find lower ones. A sputtered or ALD film isn't made so, and its structure may differ.", "known_errors": "An initial-state shift can have the wrong sign beside a defect: in our first 450 or so defects, r²SCAN's hole added 0.4 to 1.0 eV at a hydroxyl, and took 0.3 to 1.0 eV from a metal with trapped electrons, 0.2 ± 0.1 from a hydride's metal and 0.1 ± 0.2 from an O beside a vacancy. Beside a charged defect that was alone, with no free carriers, the shifts would be roughly 0.2 eV higher for each positive charge and lower for each negative one, which can be 100% of them, and that isn't added. The few drawn atoms leave the zero of the shifts with a hole unsure by about 0.04 eV, or 8% of a shift of 0.5 eV. In five defects' cells, a cutoff of 600 eV or four k-points moved r²SCAN's shifts by at most 0.01 eV, or 2% of their mean size. Between gases, such shifts were within about 5% of those of PySCF with all electrons, though each metal had only two or three gases. No larger cell was tried, and no second code has repeated a film.", "lab_check": "Against hydroxyls' measured O 1s shifts in eight crystalline hydroxides and oxyhydroxides, r²SCAN's were 14% (0.16 eV) off on average, mostly too small, which passes our bar of 25%. LAK's and HSE06's were 12% off. In amorphous InGaZnO₄, ZnGa₂O₄ and ZnAl₂O₄, seven separations of O 1s from a metal's line, less the same in that metal's own oxide, were 92% (0.23 eV) off in r²SCAN, which misses that bar, though the sources themselves scatter by 0.1 to 0.3 eV. The shifts of metal–metal bonds in GaSe and InSe had the right sign and were 33% too small, but are too few for a test. No shift at a vacancy or a hydride was checked.", "series": "XPS shifts: single H atoms in oxygen vacancies in amorphous In–Ga oxide (In:Ga = 2:1)", "cell": {"name": "cell 8, site 142", "atoms_with_no_defect": "In48 Ga24 O108", "side_Å": 13.11, "film's_density_g/cm³": 6.44}, "charge": "−1", "hydrogen_is": "H on metal", "metals_about_the_vacant_site_in_the_perfect_film": "In2Ga", "atoms_within_4_Å_of_the_defect_or_described_below,_by_their_numbers_in_this_cell,_xyz_in_Å": "the vacant site: -1.32 -0.52 -0.64; H 179: 0.00 0.00 0.00; Ga 67: -0.73 -1.62 0.18; Ga 66: 1.17 1.20 0.53; In 20: -3.08 -1.22 -1.19; O 93: -2.91 1.01 -1.44; O 144: -0.45 2.13 1.08; O 103: -0.53 -1.33 2.04; O 149: 1.17 1.73 -1.41; O 165: 0.71 -2.22 -1.07; O 162: 2.58 -0.13 0.14; In 39: -0.89 1.59 -2.11; O 135: 1.30 0.81 2.48; O 115: -2.35 -1.71 -3.12; O 95: 0.12 0.00 -3.19; In 6: -0.77 0.78 2.82; In 42: -0.30 -2.05 -3.20; O 92: -1.43 -3.52 0.55; In 18: 2.36 -0.97 2.17; In 23: -2.57 2.46 0.45; Ga 64: 2.73 -1.93 -0.70; O 82: -3.87 -1.45 1.49; Ga 63: 2.58 0.83 -2.29; O 138: -3.53 -3.40 -0.63; O 130: 2.60 2.53 0.89; O 106: -2.83 1.32 2.35; Ga 71: -3.20 -3.20 1.37; O 77: 2.60 -2.68 1.09; O 108: -1.57 3.40 -1.16", "about_this_form": ["In r²SCAN this form's highest filled level lies over the conduction edge or within 0.3 eV of it, so in a larger cell the band may take its electrons.", "Its H is bonded as at charge +1, and metals nearby trap the two further electrons. Except in Ga-rich films with no In, such forms nearly always lie over their site's form at +1 in HSE06, even with the Fermi level at the conduction edge."], "atoms": [{"line": "O 1s of atom 93", "is": "the most changed O within 4 Å", "neighbours_(and_how_many_O_each_metal_has)": "In at 2.14 Å (5 O), In at 2.20 Å (5 O), In at 2.25 Å (4 O), In at 2.40 Å (6 O)", "from_the_defect_Å": 2.35, "in_the_perfect_film": "In at 2.06 Å (5 O), In at 2.15 Å (6 O), In at 2.28 Å (6 O), In at 2.42 Å (6 O)", "moved_from_there_Å": 0.28, "initial-state_shift_in_r²SCAN_eV": 0.57, "of_which_the_change_from_the_perfect_film_eV": 0.36, "shift_with_the_hole_eV": {"r²SCAN": 0.05, "LAK": 0.03, "HSE06": 0.04}}, {"line": "Ga 2p of atom 66", "is": "the nearest metal to an H on metal", "neighbours": "O at 1.95, 1.98, 1.99, 1.99 and 2.01 Å; H at 1.75 Å; nearest metal In at 2.97 Å", "from_the_defect_Å": 1.75, "in_the_perfect_film": "O at 1.89, 1.90, 1.90, 1.98 and 1.98 Å; nearest metal In at 2.93 Å", "moved_from_there_Å": 0.26, "initial-state_shift_in_r²SCAN_eV": -0.19, "of_which_the_change_from_the_perfect_film_eV": -0.13, "shift_with_the_hole_eV": {"r²SCAN": -0.46, "LAK": -0.47, "HSE06": -0.49}}, {"line": "In 3d of atom 20", "is": "a metal with a share of the trapped electrons", "neighbours": "O at 2.12, 2.25, 2.27 and 2.29 Å; nearest metal Ga at 2.75 Å", "from_the_defect_Å": 1.97, "in_the_perfect_film": "O at 2.12, 2.14, 2.15, 2.20, 2.29 and 2.40 Å; nearest metal Ga at 3.21 Å", "moved_from_there_Å": 0.24, "s_electrons_gained_in_r²SCAN": 0.15, "initial-state_shift_in_r²SCAN_eV": 0.12, "of_which_the_change_from_the_perfect_film_eV": 0.02, "shift_with_the_hole_eV": {"r²SCAN": -0.44, "LAK": -0.47, "HSE06": -0.53}}, {"line": "Ga 2p of atom 67", "is": "a metal with a share of the trapped electrons", "neighbours": "O at 1.90, 2.00 and 2.06 Å; H at 1.79 Å; nearest metal In at 2.75 Å", "from_the_defect_Å": 1.5, "in_the_perfect_film": "O at 1.81, 1.84, 1.89 and 1.89 Å; nearest metal Ga at 3.22 Å", "moved_from_there_Å": 0.37, "s_electrons_gained_in_r²SCAN": 0.07, "initial-state_shift_in_r²SCAN_eV": 0.07, "of_which_the_change_from_the_perfect_film_eV": 0.1, "shift_with_the_hole_eV": {"r²SCAN": -0.66, "LAK": -0.75, "HSE06": -0.69}}], "other_atoms_within_4_Å": {"columns": "the atom (and its neighbours), its distance from the defect in Å, its initial-state shift in r²SCAN, and the change in that from the perfect film, in eV", "rows": ["O 144 (In3Ga) 2.43 -0.22 -0.23", "O 103 (InGa2, was In2Ga2) 2.50 -0.32 -0.30", "O 149 (In2Ga2) 2.52 0.63 0.17", "O 165 (In2Ga2) 2.57 0.38 -0.14", "O 162 (In2Ga2, was InGa2) 2.59 -0.37 -0.02", "In 39 (5 O, was 6 O) 2.60 0.25 0.18", "O 135 (In3Ga) 2.91 -0.21 0.05", "O 115 (In2Ga) 2.93 -0.48 -0.13", "O 95 (In3) 2.97 -0.30 0.00", "In 6 (6 O) 3.02 -0.07 0.09", "In 42 (6 O) 3.15 0.35 -0.09", "O 92 (InGa3, was InGa2) 3.24 0.03 -0.24", "In 18 (5 O, was 6 O) 3.35 -0.29 0.17", "In 23 (6 O) 3.41 0.20 -0.01", "Ga 64 (6 O) 3.41 0.03 -0.01", "O 82 (In2Ga, was In3Ga) 3.46 0.11 -0.19", "Ga 63 (4 O) 3.55 0.39 0.07", "O 138 (In2Ga2) 3.63 0.16 -0.23", "O 130 (In3Ga) 3.74 -0.34 -0.19", "O 106 (In4) 3.82 -0.01 -0.06", "Ga 71 (5 O) 3.85 -0.27 -0.12", "O 77 (In2Ga) 3.89 -0.50 0.04", "O 108 (In3) 3.92 -0.60 0.10"]}, "initial-state_shifts_in_r²SCAN_of_the_cell's_107_O": {"mean_change_from_the_perfect_film_of_the_16_within_4_Å_eV": -0.06, "greatest_eV": {"here": 0.76, "at_the_same_sites_in_the_perfect_film": 0.8}, "number_over_+0.8_eV": {"here": 0, "at_the_same_sites_in_the_perfect_film": 1}}, "rough_addition_to_the_shifts_beside_the_defect_if_it_were_alone,_with_no_background_or_free_carriers,_as_a_point_charge_in_the_film's_calculated_static_permittivity_eV": -0.17, "mean_seconds_for_one_hole_on_16_vCPUs,_with_the_last_two_starting_from_r²SCAN's_orbitals": {"the start in PBEsol": 231, "r²SCAN": 398, "LAK": 510, "HSE06": 2300}, "run_times": ["r²SCAN ground state, with core levels and field gradients, in VASP, 2 runs (180 atoms): 670 to 980 s each on 16 vCPUs (AMD EPYC, Intel Xeon).", "single points with a core hole in r²SCAN, then LAK, then HSE06, in VASP, 4 runs (180 atoms): 2,748 to 4,286 s each on 16 vCPUs (AMD EPYC, Intel Xeon).", "LAK ground state, with core levels and field gradients, in VASP (180 atoms): 708 s on 16 vCPUs (AMD EPYC).", "HSE06 ground state, with core levels and field gradients, in VASP (180 atoms): 2,734 s on 16 vCPUs (Intel Xeon)."]}